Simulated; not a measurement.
{"formula": "Sc2ZrZn2", "space_group": "P4/mbm", "property": "electric field gradients and quadrupole couplings", "method": {"name": "r²SCAN", "program": "dft", "known_error": "In our tests on 74 crystals, none a known magnet or with a U, 83 quadrupole couplings lay typically 10% from the measured ones, but small ones can be far off, and in four salts with nearly degenerate d orbitals Fe's Mössbauer splittings were mostly 1.6 to 3 times too large."}, "notes": ["The gradients are for atoms at rest. Vzz is the tensor's principal value of largest size. A coupling is the size of eQVzz/h, for the isotope's tabulated quadrupole moment Q (Stone, IAEA, INDC(NDS)-0833, 2021).", "The gradients are those of the magnetic state, whose order, uneven filling of the orbitals or slight distortion can give a site a gradient or an asymmetry that the structure's symmetry forbids. Where it makes a site's atoms differ, the largest is given. An NQR line leaves out the hyperfine field of that order, which would split it.", "The remaining notes are on the crystal's structure and ground state.", "r²SCAN can give a metal moments that are too large, or that the real one lacks, and can choose the wrong order."], "caution": "Some of these results are doubtful; see the notes after them.", "values": {"sites": {"Sc": {"Vzz_1e21_V_per_m2": -1.44, "asymmetry": 0.24, "Vzz_axis": "along c", "isotope": "45Sc", "quadrupole_coupling_size_MHz": 7.68, "highest_NQR_line_MHz": 1.64}, "Zr": {"Vzz_1e21_V_per_m2": 8.17, "asymmetry": 0.0, "isotope": "91Zr", "quadrupole_coupling_size_MHz": 34.8, "highest_NQR_line_MHz": 10.4}, "Zn": {"Vzz_1e21_V_per_m2": 6.73, "asymmetry": 0.11, "isotope": "67Zn", "quadrupole_coupling_size_MHz": 19.9, "highest_NQR_line_MHz": 5.94}}}, "structure": {"cell": {"a": 7.726, "c": 3.339}, "sites": [["Sc", "4g", 0.1739, 0.6739, 0], ["Zr", "2b", 0, 0, 0.5], ["Zn", "4h", 0.376, 0.876, 0.5]], "relaxed_in": "r²SCAN", "starting_structure": "a calculated one from the Alexandria database"}, "ground_state": {"method": "r²SCAN", "program": "dft", "energy_above_hull_meV_per_atom": 94, "magnetic_order": "ferromagnetic", "kind_of_order_is_decided_in_this_method": false}, "notes_on_the_results": {"notes": ["At Zr and Zn, a coarser mesh of k-points may change the gradient by up to a quarter, or by 0.04 × 10²¹ V/m² where it is small.", "The remaining notes are on the crystal's structure and ground state.", "The magnetic order is undecided, since the lowest states are too close to rank with confidence."]}, "run_times": {"this_property": ["r²SCAN single point with electric field gradients, 2 runs (10 atoms, spin-polarised): 41 s (980 k-points) and 1.8 min (1,944 k-points) on 16 vCPUs (Intel Xeon)."]}}